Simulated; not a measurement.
{"fragment": "N2", "formula": "N2", "covered_by": "CH2CHCH2*, 3 in the cell, or 2.7 a nm²", "face": "Mo(110)", "about": "Part of a network of reactions for the thermal atomic layer deposition of Mo on itself. The slab was cut from the crystal at rev-vdW-DF2's lattice (a = 3.149 Å), and is 6.7 Å thick, with its lowest 50% of atoms held. In rev-vdW-DF2's tests of this slab with Cl, CO and an adatom, a finer k-mesh than the energies' moved an energy of adsorption by up to 0.03 eV (1.5%), a wider cell (where the site was the same) by 0.02 eV (0.8%), and more held layers by 0.02 eV (0.9%), where the percentages are of those energies' mean size. ", "method": "Plane-wave PAW DFT in our DFT code. rev-vdW-DF2 made the structures and vibrations, from starts that learned potentials proposed, and r²SCAN+rVV10, optB88-vdW and RPBE are single points on those structures. optB88-vdW is close kin to rev-vdW-DF2, so their agreement shows little. RPBE has no dispersion, so it binds large fragments too weakly, to the slab and to each other. A star marks what is adsorbed. Energies are electronic, with no zero-point energy unless they say so. PET-MAD ran with D3 dispersion. The slab is Mo64, with its lowest 32 atoms held, in a cell of 1.12 nm² by 22.5 Å, with a dipole correction. Its k-mesh is 2×2 shifted for structures and 3×3 for energies, which are extrapolated from a Gaussian smearing of 0.2 eV. Each energy had a search for lower electronic states. rev-vdW-DF2's also tested for a magnet, and the other methods have spin only where it found one. In a bond or a structure the slab's atoms are marked (s) and the layer's (l), and z is from the slab's highest atom under the layer alone. Atoms count as bonded within 1.22 times the sum of their covalent radii plus 0.1 Å, and hollows of different stacking aren't told apart. Wavenumbers are with the slab held still, so by the reduced mass the stretch of a bond to one of its atoms is too low, by up to about half where that atom is much the lighter. The layer is held still too, so the stretch of a heavy atom's bond to one of its light atoms can be several times too low. The layer's copies are spectators, and whatever the equation names is added to them. Every structure has that same count, which stay whole on the slab but are arranged anew, and its energy is taken against the layer alone, as its own search arranged it, which needn't be the lowest way. What is added can squeeze the spectators into the rest of a small cell, which can cost more than on a wide face at this coverage. Only a metal atom that is added, bare or in a complex, may bond to spectators, and not if one of its ligands is their like. Any other bond to one counts as another species, and so as another step. Whether such a layer would form, or last at a process's temperature, isn't tested here.", "the_layer_alone_in_rev-vdW-DF2": {"copies_by_their_bonds": {"C to 1 Mo; C to 2 Mo; C to 3 Mo; H to 1 Mo (×2)": 2, "C to 1 Mo; C to 3 Mo (×2); H to 1 Mo (×2)": 1}}, "known_errors": ["Against 9 binding energies of H, O and small molecules on Ru, Rh and Ir, derived from measurements, the mean absolute error was 0.33 eV (29% of the mean size) in rev-vdW-DF2, 0.49 (43%) in r²SCAN+rVV10, 0.33 (29%) in optB88-vdW and 0.29 (25%) in RPBE. In rev-vdW-DF2, all of them were too strong. RPBE's error is mostly that of NH₃ and two alkanes, which it binds too weakly or not at all. In rev-vdW-DF2, 7 differences between them of over 0.2 eV (0.61 on average) were 25% off, and 100% had the right sign. So rev-vdW-DF2 missed our pass mark (0.2 eV and 25%, with differences under 50% off and 85% right in sign). Trends between faces are barely tested. No measured case had a halogen, a precursor or a large ligand, or was on Mo or a compound.", "That check is of clean faces. Among spectators only two values were checked, water's binding among O on Ru and CO's barrier to burning among O on Rh (with 0.44 of a layer, against the measured 0.5), and the mean absolute error was 0.18 eV (20% of the mean size) in rev-vdW-DF2, 0.33 (37%) in r²SCAN+rVV10, 0.18 (21%) in optB88-vdW and 0.27 (30%) in RPBE. These are too few for a pass.", "A lower arrangement may exist. A fragment that is no step's reactant has seldom had such a start.", "Of 161 random states and tops on covered faces, a search twice as long from another seed found one lower by over 0.1 eV for 29 (18%), by 1.12 eV at most, and only a higher one for 25. It found one for 1 of the 2 that had none.", "In 14 random cases with no spin in the narrower cells, VASP's r²SCAN+rVV10 gave the saddles' heights over their two ends within 0.008 eV of this program's on average (1.0% of their mean size), and 0.04 eV at worst."], "search": "The learned potential PET-MAD relaxed 72 starts, and then 32 changes to the lowest. Another learned potential relaxed the lowest again. DFT relaxed 3 of the proposed structures.", "reaction": "N2(g) → N2*", "its_energy_eV": {"covered": {"rev-vdW-DF2": -1.67, "r²SCAN+rVV10": -1.9, "optB88-vdW": -1.59, "RPBE": -0.81, "range": "1.09 eV, 73% of their mean size (0.31 eV without RPBE)", "signs": "agree"}, "clean": {"rev-vdW-DF2": -1.61, "r²SCAN+rVV10": -1.8, "optB88-vdW": -1.5, "RPBE": -0.78}}, "rise_from_the_clean_face_eV": {"rev-vdW-DF2": -0.07, "r²SCAN+rVV10": -0.1, "optB88-vdW": -0.09, "RPBE": -0.03, "range": "0.07 eV, of values near zero (0.03 eV without RPBE)", "signs": "too near zero to tell"}, "in_rev-vdW-DF2": {"bonded": "N to 3 Mo (×2)", "bonded_on_the_clean_face": "N to 3 Mo (×2)", "bonds_to_the_slab_Å": {"N1–Mo(s)": [2.06, 2.16, 2.27], "N2–Mo(s)": [2.13, 2.16, 2.27]}, "own_bonds_Å": {"N1–N2": 1.33}, "bader_charge_e": -1.48, "bader_charges_e": {"N1": -0.75, "N2": -0.73}, "work_function_eV": {"the_layer_alone": 3.64, "with_it": 3.7}, "wavenumbers_cm-1": "241 302 310 350 398 1057", "to_the_nearest_spectators_Å": ["N2–H(l) 2.47", "N2–H(l) 2.92", "N2–H(l) 2.94"], "structure_Å": "N1 0.00 0.00 1.24; N2 -1.16 0.65 1.28; Mo(s) 1.24 -0.99 -0.08; Mo(s) 0.34 1.66 -0.09; Mo(s) -1.56 -0.98 -0.08; Mo(s) -2.45 1.68 -0.07; H(l) -3.37 0.78 2.37; H(l) -1.87 -1.99 2.31; H(l) 0.66 2.71 2.32"}, "run_times": ["a search for a fragment's layers with the learned potential PET-MAD (128 atoms): 2,305 s on 16 vCPUs (AMD EPYC).", "anneals by molecular dynamics, and relaxations with a learned potential, and not DFT (88 atoms): 115 s on one shared H100.", "relaxations with a learned potential, and not DFT, 2 runs (88 to 90 atoms): 1 to 2 s each on one shared H100.", "rev-vdW-DF2 relaxation of a slab in our DFT code, 7 runs (88 to 90 atoms): 65 to 204 s each on 16 vCPUs (AMD EPYC, Intel Xeon).", "rev-vdW-DF2 single point on a slab in our DFT code, with a search for lower electronic states, 4 runs (88 to 90 atoms): 32 to 262 s each on 16 vCPUs (AMD EPYC).", "a search for a fragment's poses with the learned potential PET-MAD (66 atoms): 85 s on 16 vCPUs (AMD EPYC).", "a search for a fragment's poses among spectators with the learned potential PET-MAD (90 atoms): 204 s on 16 vCPUs (AMD EPYC).", "r²SCAN+rVV10 single point on a slab in our DFT code, with a search for lower electronic states, 2 runs (88 to 90 atoms): 117 to 285 s each on 16 vCPUs (AMD EPYC, Intel Xeon).", "optB88-vdW single point on a slab in our DFT code, with a search for lower electronic states, 2 runs (88 to 90 atoms): 44 to 103 s each on 16 vCPUs (AMD EPYC, Intel Xeon).", "RPBE single point on a slab in our DFT code, with a search for lower electronic states, 2 runs (88 to 90 atoms): 41 to 52 s each on 16 vCPUs (AMD EPYC).", "rev-vdW-DF2 force constants of an adsorbate by finite differences in our DFT code (90 atoms): 532 s on 16 vCPUs (Intel Xeon)."]}